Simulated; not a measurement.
{"formula": "Ag4V2O7", "space_group": "Pbca", "property": "relaxed structure and ground state", "method": {"name": "PBE+U (U = 2.4 eV on V)", "program": "dft", "in_general": "The crystal is relaxed with density functional theory in a plane-wave PAW code, using PBE+U, with spin. That is PBE, a GGA functional, with Dudarev's U of 2.4 eV on V, 2.8 eV on Cr, 3.9 eV on Mn, 3.5 eV on Fe, 3.32 eV on Co, 6.2 eV on Ni, 4.38 eV on Mo and 6.2 eV on W. DFT starts from a learned potential's guess (PET-MAD or PET-OMat) where that lies near the starting structure, and from the starting structure too where the guess goes far. A few collinear magnetic orders are tried wherever a moment survives, and the relaxation keeps the starting symmetry unless such an order, or an order of the orbitals, lowers it. All this is at 0 K, for perfectly ordered crystals, without zero-point energy, spin–orbit coupling or long-range dispersion forces. Each U acts on the metal's d orbitals, made orthogonal to its neighbours' orbitals. The values are those that Wang et al. use (2021, Sci. Rep. 11, 15496), but we refitted V's, Cr's and Fe's to measured enthalpies, since theirs act on other orbitals and are too strong on these. With a U the d electrons can settle in several states. So where a magnetic ion's electrons have a choice of orbitals, or a magnet has little or no gap, the DFT code searches for the lowest state within the cell. Where its orbitals have less symmetry than the crystal, the atoms are free to follow.", "caveats": ["The reference energies of O₂, F₂, Cl₂ and each metal with a U, and most values of U, were fitted to measured formation enthalpies, which may have included this crystal's."]}, "caution": "Some of these results are doubtful; see the notes after them.", "structure": {"cell": {"a": 11.535, "b": 15.094, "c": 18.958}, "sites": [["Ag", "8c", -0.0207, 0.1921, 0.0916], ["Ag", "8c", 0.0033, 0.5801, 0.906], ["Ag", "8c", -0.0251, 0.1198, 0.4294], ["Ag", "8c", -0.0102, 0.1233, 0.9116], ["Ag", "8c", 0.2451, 0.0625, 0.7006], ["Ag", "8c", 0.2247, 0.0468, 0.341], ["Ag", "8c", 0.2202, 0.1518, 0.8434], ["Ag", "8c", 0.2056, 0.1984, 0.1681], ["V", "8c", 0.0236, 0.7141, 0.7428], ["V", "8c", -0.0192, 0.0706, 0.2455], ["V", "8c", 0.221, 0.0686, 1.0099], ["V", "8c", 0.2685, 0.6537, 0.5086], ["O", "8c", 0.0676, 0.0131, 0.7007], ["O", "8c", 0.0636, 0.676, 0.2142], ["O", "8c", 0.0768, 0.565, 0.3368], ["O", "8c", 0.0753, 0.7966, 0.3257], ["O", "8c", 0.0922, 0.6376, 0.6883], ["O", "8c", 0.1582, 0.7766, -0.0032], ["O", "8c", 0.088, 0.1178, 0.0061], ["O", "8c", 0.1263, 0.2081, 0.7561], ["O", "8c", 0.2059, 0.6122, 0.0804], ["O", "8c", 0.1523, 0.1436, 0.4307], ["O", "8c", 0.2025, 0.5463, 0.5281], ["O", "8c", 0.1293, 0.0712, 0.2385], ["O", "8c", 0.1471, 0.1845, 0.5788], ["O", "8c", 0.2026, 0.5765, 0.9307]], "relaxed_in": "PBE+U (U = 2.4 eV on V)", "starting_structure": "a measured one from the Crystallography Open Database", "before_relaxation": {"space_group": "Pbca", "cell": {"a": 10.89, "b": 13.925, "c": 18.82}, "sites": [["Ag", "8c", 0.0009, 0.1409, 0.0898], ["Ag", "8c", 0.0018, 0.6235, 0.9165], ["Ag", "8c", 0.0091, 0.1146, 0.4176], ["Ag", "8c", 0.009, 0.1303, 0.9141], ["Ag", "8c", 0.2228, 0.1011, 0.6733], ["Ag", "8c", 0.2485, 0.1221, 0.3294], ["Ag", "8c", 0.2493, 0.1295, 0.8355], ["Ag", "8c", 0.2488, 0.1576, 0.161], ["V", "8c", 0.0142, 0.7493, 0.743], ["V", "8c", 0.0174, 0.0166, 0.2421], ["V", "8c", 0.2451, 0.0032, 0.9981], ["V", "8c", 0.2446, 0.7291, 0.5012], ["O", "8c", 0.01, 0.0818, 0.7089], ["O", "8c", 0.032, 0.622, 0.2105], ["O", "8c", 0.065, 0.5067, 0.3347], ["O", "8c", 0.085, 0.74, 0.324], ["O", "8c", 0.095, 0.6945, 0.6786], ["O", "8c", 0.127, 0.6926, 0.0009], ["O", "8c", 0.132, 0.0846, 0.0049], ["O", "8c", 0.144, 0.2381, 0.7584], ["O", "8c", 0.159, 0.5031, 0.0694], ["O", "8c", 0.168, 0.232, 0.4251], ["O", "8c", 0.168, 0.6114, 0.5003], ["O", "8c", 0.172, 0.0289, 0.2271], ["O", "8c", 0.172, 0.2333, 0.5783], ["O", "8c", 0.179, 0.5078, 0.9175]]}}, "values": {"volume_Å3_per_atom": 15.87, "density_g_per_cm3": 5.19, "formation_energy_eV_per_atom": -1.41, "band_gap_eV": 1.17, "least_direct_gap_eV": 1.17, "magnetic_order": "none"}, "measured": ["The calculation began from the structure of COD 1007100 (Masse et al., Acta Crystallographica C (39,1983-), 1983)."], "notes_on_the_results": {"notes": ["Relaxed Ag₄V₂O₇: space group Pbca, 208 atoms in the primitive cell, 15.87 Å³ per atom, 5.19 g/cm³", "Neighbours: Ag1 has 5 O at 2.31 to 2.70 Å and 1 Ag at 2.99 Å. Ag2 has 4 O at 2.35 to 2.54 Å and 2 Ag at 3.07 and 3.19 Å [AgO₄, all to one side, with angles of 79 to 135°]. Ag3 has 5 O (2 at 2.08 to 2.10 and 3 at 2.88 to 3.22 Å, the nearest two 172° apart) and 2 Ag at 3.07 and 3.19 Å [1 more O at 3.41 Å]. Ag4 has 4 O (2 at 2.12 to 2.13 and 2 at 2.75 to 2.87 Å, the nearest two 173° apart) and 1 Ag at 2.99 Å [AgO₄, with angles of 59 to 173°; 1 more O at 3.33 Å]. Ag5 has 4 O (2 at 2.18 to 2.21 and 2 at 2.59 to 2.80 Å, the nearest two 167° apart) and 2 Ag at 3.04 and 3.15 Å [AgO₄, with angles of 79 to 167°; 1 more O at 3.16 Å]. Ag6 has 4 O at 2.26 to 2.53 Å and 2 Ag at 3.06 and 3.15 Å [AgO₄, with angles of 86 to 130°]. Ag7 has 3 O (1 at 2.15, 1 at 2.20 and 1 at 2.51 Å, the nearest two 171° apart) and 3 Ag (1 at 2.99, 1 at 3.04 and 1 at 3.06 Å). Ag8 has 5 O at 2.35 to 2.82 Å and 1 Ag at 2.99 Å. V1, V2, V3 and V4 have 4 O at 1.67 to 1.84 Å [VO₄ tetrahedron, angles 106 to 115°]. O1, O3, O5, O7 and O9 have 1 V at 1.70 to 1.74 Å and 2 Ag at 2.10 to 2.44 Å. O2 has 2 V at 1.80 and 1.84 Å (127° apart) and 2 Ag at 2.82 and 2.88 Å. O4, O12, O13 and O14 have 1 V at 1.69 to 1.74 Å and 3 Ag at 2.20 to 2.70 Å. O6 has 1 V at 1.67 Å and 2 Ag at 2.35 and 2.87 Å. O8 has 1 V at 1.73 Å and 3 Ag (1 at 2.15, 1 at 2.37 and 1 at 2.80 Å). O10 has 1 V at 1.74 Å and 2 Ag at 2.08 and 2.39 Å. O11 has 2 V at 1.78 and 1.83 Å (141° apart) and 1 Ag at 2.75 Å. The shortest Ag–V distance is 3.23 Å and V–V 3.26 Å.", "DFT ends in this structure from the starting structure. From a learned potential's guess it ends with 208 of the 208 atoms over 0.15 Å from their places here, by up to 1.25 Å for O, in a cell that is strained by up to 4%. That is 21 meV lower for all 208 atoms together, though on another k-mesh.", "Formation energy: −1.410 eV per atom, from fcc Ag (space group Fm-3m), V's fitted energy and O₂'s fitted energy.", "Magnetism: no moments. No lower state came from starting with parallel or opposed spins.", "Occupations of the d shells' natural orbitals, out of 1 for each spin, with U = 2.4 eV on V: V1, 0.36, 0.35, 0.33, 0.31, 0.30 in both spins; V2, 0.36, 0.35, 0.32, 0.31, 0.30 in both spins; V3, 0.36, 0.35, 0.33, 0.31, 0.29 in both spins; V4, 0.37, 0.36, 0.32, 0.31, 0.29 in both spins.", "Band gap (PBE+U): 1.17 eV, direct, at Γ."]}, "run_times": {"this_calculation": ["The learned potential PET-OMat, first guess at the structure, which DFT may not use (208 atoms): 1.9 min on 4 vCPUs (AMD EPYC).", "PBE+U single point, 6 runs (208 atoms): from 76 s (4 k-points, light settings) to 5.3 min (4 k-points, spin-polarised) on 16 vCPUs, summing to 21 min.", "PBE+U relaxation, 4 runs (208 atoms, 4 k-points): from 2.8 min (2 steps) to 7.8 min (10 steps) on 16 vCPUs, summing to 21 min.", "PBE+U single point with band energies, 2 runs (208 atoms, 18 k-points): 5.0 min (bands at 5 k-points) and 6.5 min (bands at 20 k-points) on 16 vCPUs.", "Together these used 14 vCPU-hours."]}}